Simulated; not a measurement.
{"formula": "MgZnSe2", "space_group": "P-4m2", "property": "a dopant's or impurity's charge states, levels and formation energy", "of": {"defect": "Mo on Mg's site"}, "series": ["Guests on Mg's site in MgZnSe2 (P-4m2)", "Mo on Mg's site in different crystals"], "results": {"r²SCAN+rVV10": {"method": {"name": "r²SCAN+rVV10 supercell at one k-point, searched from several starting structures in PBEsol, corrected for its size, and set against HSE06's band edges, with the energies of the states that are stable or nearly so from a larger supercell of 96 atoms", "program": "VASP 6.6.1 for the supercells and the alignment of the band edges, and our DFT code for the host's permittivities, gap in HSE06 and competing phases, with our own scripts for the search, the relaxations and the size correction", "known_error": "As it's run here, against 33 measured levels of 4d and 5d metals on a site (21 in Si or Ge), this method was 0.18 eV off on average, or 14% of the gap (35% at worst), and mostly too high, where guessing mid-gap is 26% off. Any that it didn't find in the gap (5) count as at its edge. That passed our mark. The tests of the method as it's run here weren't blind: the calculation, and our rules for which values count, were refined after results on those cases had been seen, though nothing was fitted to them. Formation energies were checked only for 8 interstitial 3d metals in Si, and were 0.43 eV (16%) from measured ones on average, and mostly too low.", "formation_energies": "They are VASP's, all lowered by 0.05 eV, which is our DFT code's difference from it on single points at a charge of +1, each with its own elements. That is because VASP's PAW files here are lighter."}, "values": {"host_band_gap_in_HSE06_eV": 2.94, "stable_charges": [2, 1, 0, -1], "transition_levels": [{"charges": "+2/+1", "above_valence_band_eV": 1.2, "below_conduction_band_eV": 1.74}, {"charges": "+1/0", "above_valence_band_eV": 1.89, "below_conduction_band_eV": 1.05}, {"charges": "0/-1", "above_valence_band_eV": 2.71, "below_conduction_band_eV": 0.23}], "formation_energy_with_fermi_level_at_valence_band_top_eV": {"+4": 0.59, "+3": 0.03, "+2": -0.29, "+1": 0.91, "0": 2.8, "-1": 5.5}, "formation_energy_with_fermi_level_in_mid_gap_eV": 2.38, "growth_for_these_energies": {"favours_the_defect": "most", "chemical_potentials_from_elements_at_0_K_eV": {"Mo": 0.0, "Mg": -1.81}, "in_equilibrium_with": ["the phases into which the crystal would decompose, in its place", "elemental Mo", "solid MoSe₂ from the Materials Project", "solid MgSe from the Materials Project"]}, "unpaired_electrons": {"+2": 2, "+1": 3, "0": 4, "-1": 5}, "capture_of_a_carrier": {"charge_before": 2, "captures": "electron", "zero_phonon_line_eV": 1.74, "relaxation_energy_eV": 0.42, "mean_phonon_energy_meV": 22, "huang_rhys_factor": 18.7, "classical_barrier_to_nonradiative_capture_eV": 1.04, "emission_peak_if_radiative_eV": 1.32, "emission_width_at_300_K_eV": 0.36}}, "bader_charges": {"method": "Bader's partition of r²SCAN+rVV10's density in our DFT code, on VASP's structures and spins, in units of e. They are usually much smaller than formal charges.", "by_the_cell's_charge": {"+2": {"guest": 1.3, "atom_that_it_replaces": 1.65, "nearest_neighbours": [{"element": "Se", "count": 4, "mean_charge": -0.91, "in_the_perfect_crystal": -1.25}]}, "+1": {"guest": 1.17, "atom_that_it_replaces": 1.65, "nearest_neighbours": [{"element": "Se", "count": 4, "mean_charge": -1.0, "in_the_perfect_crystal": -1.25}]}, "0": {"guest": 0.96, "atom_that_it_replaces": 1.65, "nearest_neighbours": [{"element": "Se", "count": 4, "mean_charge": -1.08, "in_the_perfect_crystal": -1.25}]}, "−1": {"guest": 0.66, "atom_that_it_replaces": 1.65, "nearest_neighbours": [{"element": "Se", "count": 4, "mean_charge": -1.13, "in_the_perfect_crystal": -1.25}]}}}, "second_code": {"method": "Our DFT code repeated the stable states in r²SCAN+rVV10 as single points on VASP's structures and spins, with its own PAW files and its own energies of the elements. It then searched each for a lower electronic state, with the spin free and the atoms held. The structures, the band edges, any change in a larger supercell and any hydrogen-like estimate are taken from the first calculation, so those aren't checked.", "levels_above_valence_band": {"(+2/+1)": {"VASP_eV": 1.2, "dft_eV": 1.19, "difference_as_percent_of_the_gap": -0.3}, "(+1/0)": {"VASP_eV": 1.89, "dft_eV": 1.89, "difference_as_percent_of_the_gap": 0.0}, "(0/−1)": {"VASP_eV": 2.71, "dft_eV": 2.72, "difference_as_percent_of_the_gap": 0.3}}, "formation_energy_from_the_elements_in_mid_gap": {"VASP_eV": 4.24, "dft_eV": 4.19, "difference_as_percent": -1.2}, "search_by_charge": {"+2": "It found no state more than 0.05 eV lower.", "+1": "It found no state more than 0.05 eV lower.", "0": "It found no state more than 0.05 eV lower.", "−1": "It found no state more than 0.05 eV lower."}}}, "HSE06": {"method": {"name": "HSE06 supercell at one k-point, with the atoms relaxed from where r²SCAN+rVV10 left them after a search in PBEsol, and corrected for its size, with r²SCAN+rVV10's changes of energy in a larger supercell of 96 atoms", "program": "Our DFT code, after the semilocal runs in VASP 6.6.1, with our own scripts for the search, the relaxations and the size correction", "known_error": "As it's run here, against 33 measured levels of 4d and 5d metals on a site (21 in Si or Ge), this method was 0.12 eV off on average, or 10% of the gap (32% at worst), and mostly too high, where guessing mid-gap is 26% off. Any that it didn't find in the gap (6) count as at its edge. That passed our mark. The tests of the method as it's run here weren't blind: the calculation, and our rules for which values count, were refined after results on those cases had been seen, though nothing was fitted to them."}, "values": {"host_band_gap_eV": 2.94, "stable_charges": [2, 1, 0, -1], "transition_levels": [{"charges": "+2/+1", "above_valence_band_eV": 1.05, "below_conduction_band_eV": 1.9}, {"charges": "+1/0", "above_valence_band_eV": 1.76, "below_conduction_band_eV": 1.18}, {"charges": "0/-1", "above_valence_band_eV": 2.76, "below_conduction_band_eV": 0.18}], "capture_of_a_carrier": {"charge_before": 0, "captures": "hole", "zero_phonon_line_eV": 1.76, "relaxation_energy_eV": 0.41, "mean_phonon_energy_meV": 24, "huang_rhys_factor": 17.0, "classical_barrier_to_nonradiative_capture_eV": 1.14, "emission_peak_if_radiative_eV": 1.36, "emission_width_at_300_K_eV": 0.35}}}, "DD-RSH-CAM": {"method": {"name": "DD-RSH-CAM supercell at one k-point, with the atoms relaxed from where r²SCAN+rVV10 left them after a search in PBEsol, and corrected for its size, with r²SCAN+rVV10's changes of energy in a larger supercell of 96 atoms", "program": "Our DFT code, after the semilocal runs in VASP 6.6.1, with our own scripts for the search, the relaxations and the size correction", "known_error": "As it's run here, against 31 measured levels of 4d and 5d metals on a site (21 in Si or Ge), this method was 0.17 eV off on average, or 13% of the gap (32% at worst), and mostly too high, where guessing mid-gap is 25% off. Any that it didn't find in the gap (6) count as at its edge. That passed our mark. It gave no value for 2 more. The tests of the method as it's run here weren't blind: the calculation, and our rules for which values count, were refined after results on those cases had been seen, though nothing was fitted to them."}, "values": {"host_band_gap_eV": 3.75, "stable_charges": [2, 1, 0, -1], "transition_levels": [{"charges": "+2/+1", "above_valence_band_eV": 1.27, "below_conduction_band_eV": 2.48}, {"charges": "+1/0", "above_valence_band_eV": 2.04, "below_conduction_band_eV": 1.71}, {"charges": "0/-1", "above_valence_band_eV": 3.18, "below_conduction_band_eV": 0.57}]}}}, "formation_energy_from_the_elements_in_mid_gap": {"about": "The guest comes from its element at 0 K, and any atom that it replaces returns to its own, so no compound limits their chemical potentials. The Fermi level is in the middle of HSE06's gap, and each method has its own lowest charge there. The elements have r²SCAN's structures and magnetic orders in each method, but for weak moments and moves worth under 0.05 eV, and any change that r²SCAN found in a larger supercell is added in each. Unless it's noted otherwise, the r²SCAN and rev-vdW-DF2 values are VASP's, shifted by our DFT code's difference from it on single points in r²SCAN. The HSE06 value comes from the same code and supercells as its levels, with no dispersion forces. The rev-vdW-DF2 value comes from single points in VASP on r²SCAN's structures and spins, at each charge within 0.5 eV of the lowest in r²SCAN. HSE06's and rev-vdW-DF2's formation energies haven't been checked against measurements. HSE06's value rests on elemental Mo, and a hybrid is poorly suited to a metal with partly filled d bands.", "r²SCAN+rVV10": {"program": "VASP, shifted towards our DFT code", "charge": 1, "energy_eV": 4.19}, "HSE06": {"program": "our DFT code", "charge": 1, "energy_eV": 3.89, "by_charge_with_fermi_level_at_valence_band_top_eV": {"+2": 1.37, "+1": 2.42, "0": 4.18, "−1": 6.94}}, "rev-vdW-DF2": {"program": "VASP, shifted towards our DFT code", "charge": 1, "energy_eV": 4.43}, "agreement": {"on_the_sign": "they agree", "spread_eV": 0.54, "spread_as_percent_of_the_mean_size": 13}}, "explaining_quantities": {"about": "These are for the first supercell, and the charges that came out stable, except those whose energy is only an estimate. Each functional relaxes from the last one's structure, and stops once it's predicted to gain under 8 meV more (16 in r²SCAN, after its first step), so distances may be a few hundredths of an Å off its own minimum, or still the last one's. One k-point can split bonds that should be equal, by as much as 6% for a soft centre in a narrow gap, and so a splitting of that size doesn't show a real distortion. A guest's move off its site may be false too. Orbitals are Kohn–Sham ones at the supercell's one k-point, which misses the band edges, and count from that functional's own valence-band top with no correction for the cell's charge, so they aren't transition levels. The nearest atoms needn't all be bonded.", "host_band_edges_on_r²SCAN+rVV10's_structure_with_the_mean_potentials_aligned": {"r²SCAN+rVV10": {"valence_band_top_eV": 0.0, "conduction_band_bottom_eV": 2.42}, "HSE06": {"valence_band_top_eV": -0.35, "conduction_band_bottom_eV": 2.6}}, "host_static_permittivity_in_r²SCAN_principal_values": [7.8, 8.1, 8.1], "r²SCAN+rVV10": {"moments_and_shares": "within VASP's atomic spheres", "nearest_atoms_of_the_replaced_atom_Å": {"Se": [2.55, 2.55, 2.55, 2.55]}, "by_charge": {"+2": {"nearest_atoms_Å": {"Se": [2.44, 2.44, 2.44, 2.45]}, "guest_off_its_site_Å": 0.01, "largest_move_of_a_host_atom_Å": 0.13, "the_cell's_moment_μB": 2, "moment_on_the_guest_μB": 1.66, "highest_filled_orbital": {"eV": 0.09, "percent_on_the_guest": 57}, "lowest_empty_orbital": {"eV": 1.53, "percent_on_the_guest": 66}}, "+1": {"nearest_atoms_Å": {"Se": [2.52, 2.52, 2.52, 2.52]}, "guest_off_its_site_Å": 0.04, "largest_move_of_a_host_atom_Å": 0.13, "the_cell's_moment_μB": 3, "moment_on_the_guest_μB": 2.42, "highest_filled_orbital": {"eV": 1.16, "percent_on_the_guest": 66}, "lowest_empty_orbital": {"eV": 1.81, "percent_on_the_guest": 67}}, "0": {"nearest_atoms_Å": {"Se": [2.54, 2.54, 2.6, 2.68]}, "guest_off_its_site_Å": 0.16, "largest_move_of_a_host_atom_Å": 0.17, "the_cell's_moment_μB": 4, "moment_on_the_guest_μB": 3.08, "highest_filled_orbital": {"eV": 1.68, "percent_on_the_guest": 69}, "lowest_empty_orbital": {"eV": 2.17, "percent_on_the_guest": 71}}, "-1": {"nearest_atoms_Å": {"Se": [2.65, 2.66, 2.68, 2.69]}, "guest_off_its_site_Å": 0.1, "largest_move_of_a_host_atom_Å": 0.2, "the_cell's_moment_μB": 5, "moment_on_the_guest_μB": 3.64, "highest_filled_orbital": {"eV": 2.27, "percent_on_the_guest": 75}, "lowest_empty_orbital": {"eV": 3.42, "percent_on_the_guest": 4}}}}, "HSE06": {"moments_and_shares": "Hirshfeld's and Voronoi's, in our DFT code", "nearest_atoms_of_the_replaced_atom_Å": {"Se": [2.54, 2.54, 2.54, 2.54]}, "by_charge": {"+2": {"nearest_atoms_Å": {"Se": [2.42, 2.42, 2.43, 2.43]}, "guest_off_its_site_Å": 0.01, "largest_move_of_a_host_atom_Å": 0.13, "the_cell's_moment_μB": 2, "moment_on_the_guest_μB": 1.63, "highest_filled_orbital": {"eV": -0.07, "percent_on_the_guest": 34}, "lowest_empty_orbital": {"eV": 2.17, "percent_on_the_guest": 49}}, "+1": {"no_atom_moved_in_this_functional": true, "nearest_atoms_Å": {"Se": [2.51, 2.51, 2.52, 2.52]}, "guest_off_its_site_Å": 0.04, "largest_move_of_a_host_atom_Å": 0.13, "the_cell's_moment_μB": 3, "moment_on_the_guest_μB": 2.48, "highest_filled_orbital": {"eV": 0.94, "percent_on_the_guest": 47}, "lowest_empty_orbital": {"eV": 2.43, "percent_on_the_guest": 52}}, "0": {"nearest_atoms_Å": {"Se": [2.57, 2.57, 2.58, 2.59]}, "guest_off_its_site_Å": 0.02, "largest_move_of_a_host_atom_Å": 0.15, "the_cell's_moment_μB": 4, "moment_on_the_guest_μB": 3.22, "highest_filled_orbital": {"eV": 1.53, "percent_on_the_guest": 52}, "lowest_empty_orbital": {"eV": 2.99, "percent_on_the_guest": 55}}, "-1": {"nearest_atoms_Å": {"Se": [2.6, 2.61, 2.64, 2.65]}, "guest_off_its_site_Å": 0.11, "largest_move_of_a_host_atom_Å": 0.16, "the_cell's_moment_μB": 5, "moment_on_the_guest_μB": 3.85, "highest_filled_orbital": {"eV": 2.28, "percent_on_the_guest": 57}, "lowest_empty_orbital": {"eV": 4.0, "percent_on_the_guest": 3}}}}, "DD-RSH-CAM": {"moments_and_shares": "Hirshfeld's and Voronoi's, in our DFT code", "nearest_atoms_of_the_replaced_atom_Å": {"Se": [2.54, 2.54, 2.54, 2.54]}, "by_charge": {"+2": {"nearest_atoms_Å": {"Se": [2.42, 2.42, 2.42, 2.43]}, "guest_off_its_site_Å": 0.01, "largest_move_of_a_host_atom_Å": 0.12, "the_cell's_moment_μB": 2, "moment_on_the_guest_μB": 1.71, "highest_filled_orbital": {"eV": -0.24, "percent_on_the_guest": 12}, "lowest_empty_orbital": {"eV": 2.84, "percent_on_the_guest": 49}}, "+1": {"nearest_atoms_Å": {"Se": [2.51, 2.51, 2.52, 2.52]}, "guest_off_its_site_Å": 0.05, "largest_move_of_a_host_atom_Å": 0.14, "the_cell's_moment_μB": 3, "moment_on_the_guest_μB": 2.56, "highest_filled_orbital": {"eV": 0.78, "percent_on_the_guest": 42}, "lowest_empty_orbital": {"eV": 3.14, "percent_on_the_guest": 52}}, "0": {"nearest_atoms_Å": {"Se": [2.58, 2.58, 2.58, 2.59]}, "guest_off_its_site_Å": 0.02, "largest_move_of_a_host_atom_Å": 0.16, "the_cell's_moment_μB": 4, "moment_on_the_guest_μB": 3.3, "highest_filled_orbital": {"eV": 1.41, "percent_on_the_guest": 48}, "lowest_empty_orbital": {"eV": 3.8, "percent_on_the_guest": 54}}, "-1": {"nearest_atoms_Å": {"Se": [2.63, 2.63, 2.66, 2.67]}, "guest_off_its_site_Å": 0.11, "largest_move_of_a_host_atom_Å": 0.18, "the_cell's_moment_μB": 5, "moment_on_the_guest_μB": 3.98, "highest_filled_orbital": {"eV": 2.27, "percent_on_the_guest": 56}, "lowest_empty_orbital": {"eV": 4.82, "percent_on_the_guest": 2}}}}}, "structure": {"host": {"relaxed_in": "r²SCAN+rVV10", "relaxed_by": "our DFT code", "cell": {"a": 4.081, "c": 5.816}, "sites": [["Mg", "1a", 0, 0, 0], ["Zn", "1c", 0.5, 0.5, 0.5], ["Se", "2g", 0, 0.5, 0.2628]], "starting_structure": "an ordered model of a disordered alloy, made by putting other elements into a structure from the Materials Project or the Crystallography Open Database and relaxing it with the learned potential PET-OMat"}, "defect_in_r²SCAN+rVV10": {"supercell_vectors_Å": [[-4.081, -8.161, -5.816], [4.081, -8.161, 5.816], [-8.161, 4.081, 5.816]], "the_16_nearest_atoms_from_the_guest_by_charge_Å": {"+2": [["Se", 1.95, 0.0, -1.48], ["Se", -1.94, 0.01, -1.48], ["Se", 0.0, -1.96, 1.46], ["Se", -0.01, 1.96, 1.46], ["Mg", -4.09, 0.02, 0.05], ["Mg", 4.11, -0.01, 0.04], ["Mg", -0.01, -4.13, -0.07], ["Mg", 0.0, 4.13, -0.05], ["Zn", 2.14, 2.0, 2.93], ["Zn", 2.15, -2.0, 2.92], ["Zn", -2.14, -2.03, 2.92], ["Zn", 2.01, -2.13, -2.94], ["Zn", -2.14, 2.01, 2.95], ["Zn", 2.03, 2.16, -2.94], ["Zn", -2.0, -2.14, -2.97], ["Zn", -2.0, 2.15, -2.97]], "+1": [["Se", 0.06, -1.95, 1.58], ["Se", 1.96, -0.03, -1.58], ["Se", -1.92, -0.03, -1.63], ["Se", 0.06, 1.94, 1.61], ["Mg", -3.98, -0.02, -0.02], ["Mg", 0.05, 4.0, 0.0], ["Mg", 0.03, -4.03, -0.01], ["Mg", 4.03, -0.02, 0.01], ["Zn", -2.06, -2.03, 2.95], ["Zn", -2.05, 2.01, 2.98], ["Zn", -1.99, 2.09, -2.99], ["Zn", 2.05, 2.08, -2.97], ["Zn", -1.98, -2.14, -3.0], ["Zn", 2.15, 2.01, 2.99], ["Zn", 2.06, -2.12, -2.99], ["Zn", 2.14, -2.04, 2.99]], "0": [["Se", 0.18, -1.98, 1.58], ["Se", 0.17, 1.97, 1.59], ["Se", -1.95, -0.02, -1.71], ["Se", 2.16, -0.03, -1.59], ["Mg", -3.87, -0.02, -0.04], ["Mg", 0.17, 3.98, -0.03], ["Mg", 0.16, -4.0, -0.04], ["Zn", -1.9, -2.04, 2.9], ["Zn", -1.9, 2.03, 2.93], ["Zn", -1.88, 2.07, -3.02], ["Zn", -1.88, -2.09, -3.02], ["Mg", 4.17, -0.01, -0.03], ["Zn", 2.21, 2.01, -2.96], ["Zn", 2.24, 2.03, 2.94], ["Zn", 2.25, -2.05, 2.94], ["Zn", 2.22, -2.05, -2.98]], "-1": [["Se", -2.06, -0.09, -1.66], ["Se", 0.08, 2.03, 1.71], ["Se", 2.16, -0.07, -1.59], ["Se", 0.08, -2.12, 1.66], ["Mg", 0.08, 3.89, 0.01], ["Mg", -3.93, -0.08, 0.02], ["Mg", 0.06, -4.05, 0.04], ["Zn", -2.0, 1.97, -2.94], ["Mg", 4.08, -0.05, 0.04], ["Zn", -1.96, 2.0, 3.0], ["Zn", 2.13, 1.96, -2.91], ["Zn", -1.96, -2.12, 2.98], ["Zn", -2.0, -2.14, -2.95], ["Zn", 2.14, -2.11, -2.92], ["Zn", 2.13, 2.01, 3.01], ["Zn", 2.1, -2.12, 2.99]]}}}, "notes": {"on all the methods": ["Charges from +4 to −2 were calculated, in a supercell of 48 atoms whose images lie 10.8 Å apart. There, at one mean-value k-point, away from Γ, VASP relaxed 55 defect structures with PBEsol, and then, with r²SCAN+rVV10, the best at each charge that the defect held. A relaxation stops, often at its first step in the second functional, once it is predicted to gain under 4 meV more in the first or 8 meV in the second (16 after its first step), and that gain is counted. One that runs out of steps may have up to 50 meV left. The size correction (after Kumagai and Oba) uses a static permittivity of 7.8 to 8.1 by axis. Of the structures in PBEsol, 28 began from random distortions, at charges of +3, +2, +1, 0 and −1. Where PBEsol left other forms near the best there, the lowest few were relaxed in r²SCAN+rVV10 too. Last, two in PBEsol began from the best structure of a nearby charge. That stage found no clearly lower state that is counted. Since the first supercell's size can decide between close structures, two more of them, at a charge of −1, were relaxed in r²SCAN+rVV10 in a larger one too. No clearly lower state came of that. Afterwards the best structure was relaxed again in r²SCAN+rVV10 with another net moment: 4 μB at 0. Such starting structures were picked by the spins that a hybrid or a second code had found in a first pass, by close d orbitals, or by the next charge's new spin. That gave a lower state, in the first supercell by 0.48 eV at 0 (from 2 to 4 μB).", "Only the nearest neighbours are listed, so longer bonds may be left out.", "Every value leaves out spin–orbit coupling, which in r²SCAN+rVV10 narrows the host's gap by 0.12 eV (5%).", "The host was relaxed with its symmetry kept. On a coarser k-mesh that both codes took, VASP's gap with the supercell's PAW files differs from our DFT code's in HSE06 by −0.015 eV (−0.5%), and in DD-RSH-CAM by −0.023 eV (−0.6%).", "DD-RSH-CAM's share of exact exchange comes from the electronic permittivity in r²SCAN, and wasn't made self-consistent. Fitted to the screening in the random-phase approximation on r²SCAN's bands, its inverse range is 1.19 Å⁻¹.", "The search can still miss a lower structure. In 91 settled defects of a random sample, twelve further random starting structures at each charge that they held lowered the least energy at some Fermi level by over 0.1 eV in 11, in r²SCAN's first supercell. The median of those falls was 0.4 eV (17% of the gap), and the largest 1.9 eV. Counting unstable charges too, 27 of 424 states fell by over 0.1 eV. This record's values include no such further random structures.", "To scale any error here, 0.1 eV is 3.4% of this crystal's gap in HSE06. The tests and other runs of ours that the methods' notes cite mostly used earlier builds of the programs."], "on r²SCAN+rVV10": ["Aligned by the mean electrostatic potential, HSE06's valence-band top lies 0.35 eV below r²SCAN+rVV10's, and its conduction-band bottom 0.18 eV above r²SCAN+rVV10's, whose gap is 2.42 eV with the supercell's settings. Unless it is said below, a deep level stays put while those edges move, so its depth changes by that edge's shift.", "With r²SCAN+rVV10, VASP also relaxed the states that are stable or nearly so in a larger supercell, of 96 atoms whose images lie 14.2 Å apart, and corrected them likewise. That changed their energies by −0.03 eV at +2, +0.05 eV at +1, +0.04 eV at 0 and 0.00 eV at −1. The results include those changes, while the structures and the relaxation that follows a capture are the first cell's. Any other charge takes the change of the nearest one that was repeated. Counting from the valence-band top, the first cell alone gave (+2/+1) at 1.13 eV; (+1/0) at 1.90 eV; (0/−1) at 2.75 eV.", "At a charge of +2, with two unpaired electrons and 93% of the atoms' spin on one Mo, it has 4 Se at 2.44 Å, where Mg had 4 Se at 2.55 Å. At a charge of +1, with three unpaired electrons and 94% of the atoms' spin on one Mo, it has 4 Se at 2.52 Å, where Mg had 4 Se at 2.55 Å. At a charge of 0, with four unpaired electrons and 93% of the atoms' spin on one Mo, it has 4 Se at 2.54 to 2.68 Å, where Mg had 4 Se at 2.55 Å. At a charge of −1, with five unpaired electrons and 94% of the atoms' spin on one Mo, it has 4 Se at 2.65 to 2.69 Å, where Mg had 4 Se at 2.55 Å.", "These energies put the crystal 29 meV per atom above its competing phases of other formulas, which is within the functional's error, so it is taken as level with them, which narrows the chemical potentials' range or fixes them.", "At a charge of +2 the defect can capture an electron from the conduction-band bottom, which frees 1.74 eV. The atoms then move, by 3.7 amu^½ Å in mass-weighted distance, and give 0.42 eV to phonons, so the emission peaks at 1.32 eV. Of that relaxation, 0.10 eV is the correction for the cell's size, mostly for the ions' polarisation beyond it. The motion and its forces are only those within the cell. By the forces that set off that motion, the phonons' mean energy is 22 meV, and so the Huang–Rhys factor is 19. That makes the band 0.23 eV wide at half its height in the cold, and 0.36 eV at 300 K. The two states' parabolas cross 1.0 eV up, which is the classical barrier to capture without light. Any error in HSE06's gap passes into these energies. Stiff modes rule the phonons' mean energy, so the Huang–Rhys factor is a lower bound. This isn't the light of a transition within Mo's own d or f shells, which wasn't calculated. In our tests of an earlier version of this method in GaN, emission peaks were 0.15 to 0.9 eV too low, or 4 to 26% of its gap.", "Where Mo has a partly filled d or f shell, its levels are less sure, since r²SCAN misplaces such a shell.", "With the Fermi level at the valence-band top, the formation energy is 9.82 eV at a charge of −2. By these runs that charge is never stable, and in a larger cell the defect may not keep it.", "With the Fermi level less than 0.15 eV above the valence-band top its energy is below zero, so it would form until it had pushed the Fermi level back.", "The size correction reaches 3.6 eV in the first supercell, so the energy at a charge of +4 and +3 is less sure. HSE06 often makes so wide a gap too narrow, by a few tenths of an eV or, in the widest, by over 2 eV, so levels may lie further from one edge or both than is given, and one just inside the true gap may be missed. The edges' error also passes into the formation energies of charged states, and of those with a shallow or localised carrier.", "The chemical potentials rest on energies at 0 K in r²SCAN+rVV10, by our DFT code, of the elements, the host and any competing phases, each relaxed within its symmetry and searched for lower magnetic states in small cells. Those phases were picked from lists of known and predicted crystals by earlier calculations and learned potentials' estimates, so one may have been missed. Unmeasured cells that seem to be only the host with a little of the guest weren't counted."], "on HSE06": ["Our DFT code then relaxed the perfect cell and nine of the defect's structures in HSE06, on the same lattice but without dispersion forces. The perfect cell's atoms moved by up to 0.01 Å, which gained 0.00 eV, and the defect's structures were given the same moves beforehand. The valence-band top and the gap of 2.94 eV are HSE06's by our DFT code for the crystal's own cell, whose atoms were relaxed likewise, but on a k-mesh and with its symmetry kept. That hardly changed the gap.", "At each structure's end our DFT code searched for a lower electronic state, with the net spin free. The atoms were held in that search, so it can miss a state that is lower only once they have moved. At a charge of 0 the state that counts is that search's, with four unpaired electrons, and lies 0.62 eV below the state with no net spin from which the search began, which is part of its gain on relaxing.", "With r²SCAN+rVV10, VASP also relaxed the states that are stable or nearly so in a larger supercell, of 96 atoms whose images lie 14.2 Å apart, and corrected them likewise. That changed their energies by −0.03 eV at +2, +0.05 eV at +1, +0.04 eV at 0 and 0.00 eV at −1. HSE06 wasn't run in that cell, and its energies at those charges are given the same changes. Any other charge takes the change of the nearest one that was repeated.", "As the Fermi level rises through the gap, the defect's charge goes from +2 to +1, then 0, then −1. (+2/+1) lies 1.05 eV above the valence-band top and 1.90 eV below the conduction-band bottom. (+1/0) lies 1.76 eV above the valence-band top and 1.18 eV below the conduction-band bottom. (0/−1) lies 2.76 eV above the valence-band top and 0.18 eV below the conduction-band bottom.", "Counting from the valence-band top, the study from r²SCAN+rVV10's energies, in the same gap, has (+2/+1) at 1.20 eV; (+1/0) at 1.89 eV; (0/−1) at 2.71 eV.", "At a charge of +2, with two unpaired electrons and 81% of the atoms' spin on one Mo, it has 4 Se at 2.43 Å, where Mg had 4 Se at 2.55 Å. At a charge of +1, with three unpaired electrons and 83% of the atoms' spin on one Mo, it has 4 Se at 2.51 Å, where Mg had 4 Se at 2.55 Å. At a charge of 0, with four unpaired electrons and 80% of the atoms' spin on one Mo, it has 4 Se at 2.58 Å, where Mg had 4 Se at 2.55 Å. At a charge of −1, with five unpaired electrons and 77% of the atoms' spin on one Mo, it has 4 Se at 2.60 to 2.65 Å, where Mg had 4 Se at 2.55 Å.", "The defect's own relaxation in HSE06 gained 0.02 eV at +4, 0.01 eV at +3, 0.00 eV at +2, 0.00 eV at +1, 0.62 eV at 0, 0.01 eV at −1 and 0.76 eV at −2.", "At a charge of 0 the defect can capture a hole from the valence-band top, which frees 1.76 eV. The atoms then move, by 3.6 amu^½ Å in mass-weighted distance, and give 0.41 eV to phonons, so the emission peaks at 1.36 eV. Of that relaxation, 0.13 eV is the correction for the cell's size, mostly for the ions' polarisation beyond it. The motion and its forces are only those within the cell. By the forces that set off that motion, the phonons' mean energy is 24 meV, and so the Huang–Rhys factor is 17. That makes the band 0.23 eV wide at half its height in the cold, and 0.35 eV at 300 K. The two states' parabolas cross 1.1 eV up, which is the classical barrier to capture without light. Any error in HSE06's gap passes into these energies. Stiff modes rule the phonons' mean energy, so the Huang–Rhys factor is a lower bound. This isn't the light of a transition within Mo's own d or f shells, which wasn't calculated. This hybrid's light, as it's calculated here, wasn't checked against measurement.", "Where Mo has a partly filled d or f shell, its levels are less sure, since its starting structures and spins come from semilocal functionals, and a hybrid too can misplace such a shell.", "HSE06 often makes so wide a gap too narrow, by a few tenths of an eV or, in the widest, by over 2 eV, so levels may lie further from one edge or both than is given, and one just inside the true gap may be missed."], "on DD-RSH-CAM": ["Our DFT code then relaxed the perfect cell and nine of the defect's structures in DD-RSH-CAM, on the same lattice but without dispersion forces. The perfect cell's atoms moved by up to 0.02 Å, which gained 0.04 eV, and the defect's structures were given the same moves beforehand. The valence-band top and the gap of 3.75 eV are DD-RSH-CAM's by our DFT code for the crystal's own cell, whose atoms were relaxed likewise, but on a k-mesh and with its symmetry kept. That widened the gap by 0.01 eV. DD-RSH-CAM's share of exact exchange falls from 100% at short range to 19% at long range, which is the inverse of the crystal's electronic permittivity, and is half way between at 0.4 Å.", "At each structure's end our DFT code searched for a lower electronic state, with the net spin free. The atoms were held in that search, so it can miss a state that is lower only once they have moved. At a charge of 0 the state that counts is that search's, with four unpaired electrons, and lies 0.85 eV below the state with no net spin from which the search began, which is part of its gain on relaxing.", "With r²SCAN+rVV10, VASP also relaxed the states that are stable or nearly so in a larger supercell, of 96 atoms whose images lie 14.2 Å apart, and corrected them likewise. That changed their energies by −0.03 eV at +2, +0.05 eV at +1, +0.04 eV at 0 and 0.00 eV at −1. DD-RSH-CAM wasn't run in that cell, and its energies at those charges are given the same changes. Any other charge takes the change of the nearest one that was repeated.", "Counting from the valence-band top, the study from r²SCAN+rVV10's energies, in HSE06's gap of 2.9 eV, has (+2/+1) at 1.20 eV; (+1/0) at 1.89 eV; (0/−1) at 2.71 eV. That puts (+2/+1) 1.74 eV, (+1/0) 1.05 eV and (0/−1) 0.23 eV below HSE06's conduction-band bottom.", "At a charge of +2, with two unpaired electrons and 85% of the atoms' spin on one Mo, it has 4 Se at 2.42 Å, where Mg had 4 Se at 2.54 Å. At a charge of +1, with three unpaired electrons and 85% of the atoms' spin on one Mo, it has 4 Se at 2.52 Å, where Mg had 4 Se at 2.54 Å. At a charge of 0, with four unpaired electrons and 83% of the atoms' spin on one Mo, it has 4 Se at 2.58 Å, where Mg had 4 Se at 2.54 Å. At a charge of −1, with five unpaired electrons and 80% of the atoms' spin on one Mo, it has 4 Se at 2.63 to 2.67 Å, where Mg had 4 Se at 2.54 Å.", "The defect's own relaxation in DD-RSH-CAM gained 0.04 eV at +4, 0.01 eV at +3, 0.00 eV at +2, 0.00 eV at +1, 0.87 eV at 0, 0.01 eV at −1 and 0.68 eV at −2.", "Of that relaxation, 0.13 eV is the correction for the cell's size, mostly for the ions' polarisation beyond it. The motion and its forces are only those within the cell. By the forces that set off that motion, the phonons' mean energy is 24 meV, and so the Huang–Rhys factor is 18. That makes the band 0.24 eV wide at half its height in the cold, and 0.37 eV at 300 K. The two states' parabolas cross 1.5 eV up, which is the classical barrier to capture without light. Any error in DD-RSH-CAM's gap passes into these energies. Stiff modes rule the phonons' mean energy, so the Huang–Rhys factor is a lower bound. This isn't the light of a transition within Mo's own d or f shells, which wasn't calculated. This hybrid's light, as it's calculated here, wasn't checked against measurement.", "Where Mo has a partly filled d or f shell, its levels are less sure, since its starting structures and spins come from semilocal functionals, and a hybrid too can misplace such a shell."]}, "run_times": ["HSE06 single point, with a search for lower states, in our DFT code, 2 runs (48 atoms): 129 to 308 s each on 8 vCPUs (AMD EPYC).", "HSE06 relaxation, with a search for lower states, in our DFT code, 11 runs (48 atoms): 86 to 1,470 s each on 8 vCPUs (AMD EPYC, Intel Xeon).", "HSE06 band edges of the host in our DFT code (4 atoms): 5 s on 16 vCPUs (AMD EPYC).", "HSE06 relaxation of the host's own cell in our DFT code (4 atoms): 27 s on 8 vCPUs (Intel Xeon).", "HSE06 band edges of the host in our DFT code (4 atoms): 19 s on 8 vCPUs (Intel Xeon).", "DD-RSH-CAM single point, with a search for lower states, in our DFT code, 2 runs (48 atoms): 221 to 655 s each on 8 vCPUs (AMD EPYC, Intel Xeon).", "DD-RSH-CAM relaxation, with a search for lower states, in our DFT code, 11 runs (48 atoms): 172 to 3,118 s each on 8 vCPUs (AMD EPYC, Intel Xeon).", "DD-RSH-CAM band edges of the host in our DFT code (4 atoms): 6 s on 16 vCPUs (AMD EPYC).", "DD-RSH-CAM relaxation of the host's own cell in our DFT code (4 atoms): 16 s on 8 vCPUs (Intel Xeon).", "DD-RSH-CAM band edges of the host in our DFT code (4 atoms): 14 s on 8 vCPUs (Intel Xeon).", "HSE06 single point of a reference in our DFT code, 2 runs (1 to 2 atoms): 11 to 17 s each on 8 vCPUs (AMD EPYC).", "r²SCAN+rVV10 single point, with a search for lower states, in our DFT code, 5 runs (48 atoms): 41 to 101 s each on 8 vCPUs (AMD EPYC).", "r²SCAN+rVV10 single point of a reference in our DFT code, 2 runs (1 to 2 atoms): 4 to 5 s each on 8 vCPUs (AMD EPYC, Intel Xeon)."]}